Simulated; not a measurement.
{"formula": "Cu2C3S3", "space_group": "P-1", "property": "phonon spectrum", "method": {"name": "harmonic phonons by finite displacements in r²SCAN", "program": "The DFT code for the forces and phonopy 4.13 for the interpolation, with our own scripts for the force constants and sums", "known_error": "In our tests on crystals that r²SCAN makes metals without moments, the entropy at 298 K was typically 2% from the measured one and at worst 13% too low (13 crystals), the highest optical frequency at Γ, without any longitudinal shift, typically 4% and at worst 14% (14), and the zone's boundary wasn't tested."}, "notes": ["The force constants are from frozen waves at 12 distinct wavevectors, on a superlattice that is at least 15 Å across.", "The k-mesh stands for a supercell 36 Å across, and not the 48 or more that we aim at in a metal, to keep within our limits on one calculation's memory and time. The softest waves were calculated again with more k-points.", "The electrons are smeared by 0.15 eV, which weakens any anomaly that comes from the Fermi surface.", "The sums over the modes are given whether or not the crystal survives to each temperature, and leave out anharmonicity, thermal expansion and the electrons' part.", "The k-points can move a metal's low modes far: in our tests a denser mesh raised one by half in one metal, and made a large imaginary one real in another.", "An instability that the Fermi surface causes between the calculated wavevectors could be missed, as could a weak one to a uniform strain.", "The Debye temperature is that of a Debye spectrum with the same mean frequency, and can lie far from the usual one, which rests on the sound waves.", "The dispersion's lines are in the reciprocal axes of the conventional cell, and run from Γ up to the wave that doubles the primitive cell. A point with * is interpolated, which is least sure for the lowest branches, and can make a real mode imaginary.", "Wavevectors q are in the reciprocal axes of the conventional cell.", "The remaining notes are on the crystal's structure and ground state.", "r²SCAN puts Cu's and Ag's filled d levels too high, so such a compound's gap is typically 0.6 to 1.1 eV too narrow, and can close."], "structure": {"cell": {"a": 3.878, "b": 8.24, "c": 8.318, "alpha": 63.42, "beta": 83.74, "gamma": 83.48}, "sites": [["Cu", "1a", 0, 0, 0], ["Cu", "1f", 0.5, 0, 0.5], ["Cu", "2i", 0.2037, 0.6289, 0.4761], ["C", "2i", 0.306, 0.5927, 0.09], ["C", "2i", 0.3808, 0.6832, 0.9039], ["C", "2i", 0.4288, 0.4109, 0.1848], ["S", "2i", 0.0436, 0.7063, 0.1981], ["S", "2i", 0.2358, 0.9118, 0.7845], ["S", "2i", 0.3563, 0.2994, 0.4208]], "relaxed_in": "r²SCAN", "starting_structure": "a calculated one from the Open Quantum Materials Database"}, "values": {"has_imaginary_modes": false, "highest_frequency_cm-1": 1500, "optical_frequencies_at_gamma_cm-1": [40, 57, 72, 78, 80, 92, 102, 108, 118, 146, 161, 167, 181, 212, 215, 226, 250, 269, 281, 331, 333, 338, 346, 357, 367, 371, 378, 383, 431, 441, 580, 585, 633, 685, 694, 713, 875, 880, 1106, 1159, 1310, 1317, 1341, 1489, 1499], "frequencies_at_zone_boundary_cm-1": {"q = (0, 0, 1/2)": [17, 47, 52, 58, 74, 75, 84, 91, 96, 106, 114, 122, 125, 164, 177, 182, 221, 227, 244, 263, 276, 281, 305, 338, 341, 351, 358, 360, 377, 382, 386, 409, 420, 581, 586, 642, 688, 691, 712, 875, 882, 1102, 1157, 1310, 1316, 1342, 1489, 1494], "q = (0, 1/2, 0)": [19, 21, 44, 45, 63, 73, 75, 93, 95, 101, 124, 125, 154, 169, 190, 193, 201, 202, 212, 267, 273, 298, 307, 331, 344, 351, 362, 372, 373, 375, 385, 414, 421, 580, 587, 641, 682, 696, 713, 875, 880, 1103, 1161, 1308, 1317, 1342, 1492, 1500], "q = (0, 1/2, 1/2)": [29, 41, 49, 63, 68, 82, 90, 92, 97, 105, 116, 122, 136, 145, 180, 207, 212, 223, 233, 254, 265, 282, 324, 338, 348, 350, 356, 362, 378, 379, 388, 406, 419, 580, 587, 642, 683, 696, 712, 874, 882, 1102, 1160, 1310, 1318, 1343, 1492, 1496], "q = (1/2, 1/2, 1/2)": [31, 36, 53, 61, 74, 85, 85, 109, 118, 123, 126, 128, 162, 169, 180, 185, 213, 224, 231, 253, 277, 309, 329, 336, 343, 344, 357, 367, 371, 380, 382, 430, 439, 579, 583, 633, 683, 693, 713, 873, 878, 1103, 1163, 1310, 1319, 1342, 1491, 1499], "q = (1/2, 1/2, 0)": [35, 60, 74, 77, 78, 86, 101, 107, 108, 123, 126, 144, 145, 178, 186, 190, 212, 229, 248, 267, 290, 294, 316, 329, 349, 352, 362, 366, 372, 386, 387, 412, 422, 580, 585, 642, 686, 689, 712, 873, 878, 1101, 1160, 1310, 1316, 1343, 1488, 1497], "q = (1/2, 0, 0)": [37, 61, 71, 71, 81, 92, 103, 103, 110, 127, 127, 137, 150, 180, 182, 195, 213, 229, 236, 270, 281, 304, 328, 329, 349, 349, 359, 372, 374, 380, 392, 408, 420, 580, 586, 642, 681, 694, 711, 872, 878, 1101, 1161, 1310, 1316, 1342, 1488, 1496], "q = (1/2, 0, 1/2)": [37, 38, 61, 68, 86, 88, 105, 113, 120, 123, 129, 147, 159, 172, 193, 196, 198, 217, 222, 280, 296, 304, 313, 332, 337, 355, 361, 373, 373, 376, 386, 413, 420, 578, 585, 641, 681, 694, 713, 873, 878, 1101, 1164, 1308, 1317, 1343, 1492, 1498]}, "dispersion_cm-1": {"(ζ, 0, 0)": {"ζ = 0": [0, 0, 0, 40, 57, 72, 78, 80, 92, 102, 108, 118, 146, 161, 167, 181, 212, 215, 226, 250, 269, 281, 331, 333, 338, 346, 357, 367, 371, 378, 383, 431, 441, 580, 585, 633, 685, 694, 713, 875, 880, 1106, 1159, 1310, 1317, 1341, 1489, 1499], "ζ = 1/4*": [36, 49, 54, 61, 78, 81, 91, 97, 109, 112, 116, 128, 145, 170, 174, 180, 211, 230, 238, 250, 274, 292, 332, 337, 341, 346, 359, 365, 373, 381, 383, 419, 433, 580, 586, 637, 684, 694, 712, 873, 879, 1103, 1160, 1310, 1316, 1341, 1490, 1495], "ζ = 1/2": [37, 61, 71, 71, 81, 92, 103, 103, 110, 127, 127, 137, 150, 180, 182, 195, 213, 229, 236, 270, 281, 304, 328, 329, 349, 349, 359, 372, 374, 380, 392, 408, 420, 580, 586, 642, 681, 694, 711, 872, 878, 1101, 1161, 1310, 1316, 1342, 1488, 1496]}, "(0, ζ, 0)": {"ζ = 0": [0, 0, 0, 40, 57, 72, 78, 80, 92, 102, 108, 118, 146, 161, 167, 181, 212, 215, 226, 250, 269, 281, 331, 333, 338, 346, 357, 367, 371, 378, 383, 431, 441, 580, 585, 633, 685, 694, 713, 875, 880, 1106, 1159, 1310, 1317, 1341, 1489, 1499], "ζ = 1/4*": [11, 31, 39, 51, 63, 75, 77, 88, 97, 106, 111, 116, 130, 166, 173, 184, 206, 221, 237, 247, 270, 280, 326, 332, 343, 353, 359, 365, 370, 377, 383, 422, 433, 580, 586, 637, 684, 695, 713, 875, 880, 1105, 1160, 1309, 1317, 1341, 1491, 1500], "ζ = 1/2": [19, 21, 44, 45, 63, 73, 75, 93, 95, 101, 124, 125, 154, 169, 190, 193, 201, 202, 212, 267, 273, 298, 307, 331, 344, 351, 362, 372, 373, 375, 385, 414, 421, 580, 587, 641, 682, 696, 713, 875, 880, 1103, 1161, 1308, 1317, 1342, 1492, 1500]}, "(0, 0, ζ)": {"ζ = 0": [0, 0, 0, 40, 57, 72, 78, 80, 92, 102, 108, 118, 146, 161, 167, 181, 212, 215, 226, 250, 269, 281, 331, 333, 338, 346, 357, 367, 371, 378, 383, 431, 441, 580, 585, 633, 685, 694, 713, 875, 880, 1106, 1159, 1310, 1317, 1341, 1489, 1499], "ζ = 1/4*": [14, 36, 48, 57, 67, 71, 80, 84, 97, 100, 108, 120, 141, 154, 171, 181, 217, 226, 237, 249, 271, 280, 322, 336, 341, 353, 354, 360, 372, 381, 385, 419, 433, 580, 585, 637, 687, 693, 713, 875, 880, 1104, 1158, 1310, 1316, 1342, 1489, 1497], "ζ = 1/2": [17, 47, 52, 58, 74, 75, 84, 91, 96, 106, 114, 122, 125, 164, 177, 182, 221, 227, 244, 263, 276, 281, 305, 338, 341, 351, 358, 360, 377, 382, 386, 409, 420, 581, 586, 642, 688, 691, 712, 875, 882, 1102, 1157, 1310, 1316, 1342, 1489, 1494]}}, "density_of_states": {"bin_width_cm-1": 100, "percent_of_modes": [16, 17, 12, 19, 4, 4, 6, 2, 4, 0, 0, 4, 0, 6, 4, 0]}, "mean_frequency_cm-1": 461, "mean_frequency_by_element_cm-1": {"Cu": 132, "C": 836, "S": 305}, "debye_temperature_of_the_mean_frequency_K": 884, "widest_gap_cm-1": 219, "branch_groups": [{"branches": 31, "range_cm-1": [0, 392], "kinetic_energy_percent": {"S": 48, "Cu": 39, "C": 13}}, {"branches": 2, "range_cm-1": [406, 441], "kinetic_energy_percent": {"S": 94}}, {"branches": 2, "range_cm-1": [578, 587], "kinetic_energy_percent": {"C": 98}}, {"branches": 1, "range_cm-1": [633, 643], "kinetic_energy_percent": {"C": 89, "S": 11}}, {"branches": 2, "range_cm-1": [681, 696], "kinetic_energy_percent": {"C": 63, "S": 37}}, {"branches": 1, "range_cm-1": [711, 713], "kinetic_energy_percent": {"C": 100}}, {"branches": 2, "range_cm-1": [872, 882], "kinetic_energy_percent": {"C": 86, "S": 14}}, {"branches": 1, "range_cm-1": [1101, 1106], "kinetic_energy_percent": {"C": 96}}, {"branches": 1, "range_cm-1": [1157, 1164], "kinetic_energy_percent": {"C": 96}}, {"branches": 2, "range_cm-1": [1308, 1319], "kinetic_energy_percent": {"C": 99}}, {"branches": 1, "range_cm-1": [1341, 1343], "kinetic_energy_percent": {"C": 100}}, {"branches": 2, "range_cm-1": [1488, 1500], "kinetic_energy_percent": {"C": 100}}], "zero_point_energy_meV_per_atom": 85.7, "vibrational_free_energy_meV_per_atom": {"50 K": 85, "100 K": 83, "200 K": 71, "298 K": 52, "600 K": -38, "1000 K": -210}, "vibrational_entropy_J_per_K_mol_atoms": {"50 K": 2.7, "100 K": 7.2, "200 K": 15.2, "298 K": 21.5, "600 K": 35.2, "1000 K": 46.8}, "isochoric_heat_capacity_J_per_K_mol_atoms": {"50 K": 4.4, "100 K": 8.8, "200 K": 14.3, "298 K": 17.3, "600 K": 21.6, "1000 K": 23.5}, "isochoric_specific_heat_at_298_K_J_per_g_K": 0.534, "mean_on_site_force_constant_N_per_m": {"Cu": 92, "C": 627, "S": 231}, "rms_displacement_along_one_axis_at_298_K_Å": {"Cu": 0.146, "C": 0.095, "S": 0.112}, "rms_displacement_along_one_axis_at_0_K_Å": {"Cu": 0.055, "C": 0.054, "S": 0.052}, "rms_displacement_by_axis_at_298_K_Å": {"Cu": {"a": 0.15, "b": 0.166, "c": 0.111}, "C": {"a": 0.121, "b": 0.086, "c": 0.081}, "S": {"a": 0.145, "b": 0.104, "c": 0.095}}}, "ground_state": {"method": "r²SCAN", "program": "dft", "energy_above_hull_meV_per_atom": 177, "magnetic_order": "none"}, "notes_on_the_results": {"notes": ["The zone's boundary is listed only where a wave doubles the cell. The softest mode there has 69% of its kinetic energy on Cu and 29% on S. Cu moves furthest."]}, "run_times": {"this_property": ["r²SCAN single point, 434 runs: from 9 s (16 atoms, 192 k-points) to 4.2 min (32 atoms, 288 k-points) on 16 vCPUs, summing to 6.3 h.", "phonopy, phonon spectrum and thermal properties from given force constants (16 atoms): 4 s on 4 vCPUs (Intel Xeon).", "phonopy, phonon density of states from given force constants (16 atoms): 2 s on 4 vCPUs (Intel Xeon).", "phonopy, phonon dispersion from given force constants (16 atoms): 1 s on 4 vCPUs (Intel Xeon).", "Together these used 101 vCPU-hours."]}}